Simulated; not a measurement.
{"property": "adsorption energy", "adsorbate": "SiHMe3", "adsorbate_name": "trimethylsilane", "adsorbate_formula": "C3H10Si", "surface": "bare β-Ga₂O₃(010)", "series": ["Adsorption of trimethylsilyl compounds, Me3SiX, on bare β-Ga₂O₃(010), changing the group X", "Adsorption of the methylsilanes on bare β-Ga₂O₃(010), changing the number of methyl groups", "Adsorption of SiHMe3 on bare oxides, changing the oxide", "Adsorption of SiHMe3 on β-Ga₂O₃(010), changing how the surface is ended"], "definition": "The energy of the slab with one adsorbate, less those of the relaxed clean slab and the free adsorbate, so that a negative one means binding. It has no zero-point, thermal or spin–orbit term.", "method": "Plane-wave PAW DFT, with a dipole correction and Gaussian smearing of 0.01 eV, extrapolated to none. r²SCAN+rVV10 relaxed the slabs at a cutoff of 570 eV with the Γ point. rev-vdW-DF2, RPBE-D3, HSE06-D3 and ωB97M-V are self-consistent single points on those structures, at 510 eV (570 for ωB97M-V). D3 is the dftd3 library's, with zero damping for RPBE and Becke–Johnson damping for HSE06. The free adsorbate is in a box, at Γ, relaxed from a conformer that the learned potential OrbMol chose. The DFT code's cutoffs are the middle of a smooth edge, and its single points have its search for lower electronic states. The slab's runs have no spin, and that with the adsorbate was tested for a magnetic state.", "slab": "The slab was cut from the bulk crystal, with 6 planes, of which the lowest 2 are held. Its back is bare and relaxed. Its cell has 48 Ga and 72 O, and one adsorbate on one side, which is 0.73 per nm².", "search": "The learned potential PET-MAD with D3 and another learned potential proposed poses from 240 starts and 48 further moves. DFT took a few steps in 12 trials, and went on to relax 7. The search was for the whole molecule, and didn't look for its reactions, whose products may lie much lower. Starts were put in contact, so a barrier may lie between the gas and a structure here.", "known_errors": "Against 25 measured energies of small molecules on bare MgO, TiO₂ and ZnO, r²SCAN+rVV10 passed our check. It missed them by 0.12 eV on average (20% of their mean), always binding too strongly, and changes between like cases by 0.08 eV (23%). The other methods' errors in the energies were 9% in rev-vdW-DF2, 17% in RPBE-D3, 24% in HSE06-D3 and 19% in ωB97M-V. None of those adsorbates had Si, so this case counts as unchecked. In 76 adsorptions of molecules on silicon and, less often, its oxide and nitride, mostly weak ones, the mean differences from our values corrected to CCSD(T) were 8% (0.05 eV) for r²SCAN+rVV10, 10% for rev-vdW-DF2, 12% for ωB97M-V, 15% for RPBE-D3 and 17% for HSE06-D3. In 70 random cases, two searches that were at least as thorough as this one differed by over 0.05 eV in five (by up to 1.2 eV, or about 50%), and in a sixth only one of them found a minimum with the molecule whole. So a lower structure is missed in a few per cent or more. In 25 cases, 1.3 to 2 times the area moved the energy by 0.02 eV on average (1%), and 0.19 at most. In 27 cases on nine crystalline faces, a slab half as thick again moved it by 0.01 eV on average (1%) and 0.08 at most, but on rutile TiO₂(110) the thickness moved it by up to 0.3 eV (12%).", "notes": ["The energies here count from a higher, metastable form."], "adsorption_energy_eV": {"r²SCAN+rVV10": -1.17, "rev-vdW-DF2": -0.97, "RPBE-D3": -0.92, "HSE06-D3": -1.19, "ωB97M-V": -1.12}, "agreement": "The 5 functionals agree on the sign. They span 0.27 eV, or 23% of r²SCAN+rVV10's value.", "lower_product_from_another_start": {"about": "So in r²SCAN+rVV10 the whole adsorbate is at best metastable. The barrier to this wasn't calculated and may be high, and other products may lie lower.", "binding": "It is split into C3H9Si (bonded to the surface's O) and H (bonded to the surface's Ga). Within the adsorbate 1 Si–H bond opened. Within the slab 2 Ga–O bonds opened and 2 Ga–O bonds formed.", "energy_from_the_same_zero_eV": {"r²SCAN+rVV10": -3.05, "rev-vdW-DF2": -2.89, "RPBE-D3": -2.81, "HSE06-D3": -3.15, "ωB97M-V": -3.15}}, "log10_of_the_desorption_rate_per_s": {"about": "Only an estimate, which takes the binding energy for the barrier. Its prefactor of 1e16 per second is assumed, and could be off by two or three powers of ten. Each 0.1 eV of error in the energy is about another, and r²SCAN+rVV10 mostly binds too strongly, so the true rate is probably higher, and may lie outside the range. A reaction may come first.", "150 °C": {"r²SCAN+rVV10": 2, "range_over_the_functionals": [2, 5]}, "300 °C": {"r²SCAN+rVV10": 6, "range_over_the_functionals": [6, 8]}}, "in_r²SCAN+rVV10": {"geometry": {"about": "A bond here is a distance within 0.4 Å of the sum of two covalent radii, or 0.3 Å with H.", "binding": "1 of its H is bonded to 1 Ga of the surface.", "bonds_to_the_surface": {"adsorbate H (which had bonds to 1 Si) to surface Ga (which had bonds to 3 O)": {"ang": [1.75], "bond_index_ICOBI": [0.3]}}, "height_of_its_lowest_C_over_the_outermost_O_ang": 2.37, "its_most_changed_bonds_free_and_adsorbed_ang": {"Si–H": [[1.492, 1.548]], "Si–C": [[1.87, 1.851], [1.87, 1.855], [1.87, 1.859]]}, "largest_move_in_the_slab_but_for_H_ang": {"Ga": 0.28}, "shortest_distance_to_its_periodic_images_ang": 7.37}, "parts_of_the_energy_eV": {"straining_the_slab": 0.18, "straining_the_adsorbate": 0.16, "joining_the_two_in_those_shapes": -1.51}, "rVV10's_term_within_the_whole_eV": -0.34, "bader_charges_e": {"net_on_the_adsorbate's_atoms": 0.15, "at_its_closest_bonds_before_and_after": {"adsorbate H (which had bonds to 1 Si)": [-0.72, -0.66], "surface Ga (which had bonds to 3 O)": [1.85, 1.84]}}, "dipole_of_the_free_adsorbate_debye": 0.62, "shift_of_the_vacuum_level_on_adsorption_eV": -0.93, "other_relaxed_structures": [{"binding": "1 of its H is bonded to 1 Ga of the surface.", "closest_bonds": ["adsorbate H (which had bonds to 1 Si) to surface Ga (which had bonds to 3 O), 1.77 Å"], "energy_from_the_same_zero_eV": -1.14}, {"binding": "Its H is near enough to the surface's Ga for a long or partial bond.", "closest_bonds": ["adsorbate H (which had bonds to 1 Si) to surface Ga (which had bonds to 4 O), 1.91 Å"], "energy_from_the_same_zero_eV": -0.85}], "structure": {"about": "In Å, from the slab's nearest atom, with z along the outward normal.", "cell_ang": [[11.595, 0.0, 0.0], [-2.913, 11.854, 0.0], [0.0, 0.0, 29.0]], "adsorbate": ["Si -0.80 -1.13 2.69", "H -0.30 -1.21 1.22", "C -0.29 0.54 3.32", "H 0.75 0.76 3.07", "H -0.39 0.57 4.41", "H -0.92 1.33 2.91", "C 0.09 -2.56 3.44", "H 1.16 -2.36 3.51", "H -0.05 -3.45 2.83", "H -0.29 -2.76 4.45", "C -2.65 -1.32 2.55", "H -2.96 -2.35 2.39", "H -3.12 -1.02 3.50", "H -3.07 -0.65 1.79"], "nearest_atoms_of_the_slab": ["Ga 0.00 0.00 0.00", "O -4.15 0.70 0.20", "Ga -2.93 -2.69 -0.15", "O -0.10 -1.20 -1.40", "O 1.25 -3.17 0.20", "O -1.39 -3.54 0.21", "O -1.50 1.04 0.12", "O -4.55 -3.18 0.20", "O 1.58 0.72 0.20", "Ga 0.14 -3.12 -1.30", "O -2.77 -1.31 -1.36", "Ga -3.00 0.64 -1.27", "Ga -5.77 0.25 -0.20", "Ga -1.38 2.87 -0.24", "Ga 2.87 -2.70 -0.19", "Ga -1.47 -5.37 -0.21"]}}, "orbital_levels_from_the_vacuum_eV": {"about": "A thin slab's edges differ from a thick crystal's, and may be those of either face. An empty level within 1.2 eV of the vacuum is left out.", "r²SCAN+rVV10": {"clean_slab_over_the_whole_zone": {"highest_filled": -6.41, "lowest_empty": -4.49}, "free_adsorbate": {"highest_filled": -7.49}, "with_the_adsorbate_on_the_mesh": {"highest_filled": -5.48, "lowest_empty": -3.53, "shares_of_those_on_the_adsorbate": [0.0, 0.02]}}, "HSE06": {"clean_slab_over_the_whole_zone": {"highest_filled": -7.19, "lowest_empty": -4.08}, "free_adsorbate": {"highest_filled": -8.15}, "with_the_adsorbate_on_the_mesh": {"highest_filled": -6.28, "lowest_empty": -3.14, "shares_of_those_on_the_adsorbate": [0.0, 0.02]}}}, "runs_below": "They are those on the slab with its adsorbate, and any that ran out of memory. The references' had like inputs, and are left out with their warnings. The first steps were stopped after six on purpose, which the DFT code can call a failure.", "run_times": ["relaxations with a learned potential, and not DFT (134 atoms): 43 s on one shared H100.", "search for poses with the learned potential PET-MAD-S 1.6.0 and D3 (134 atoms): 1,188 s on 16 vCPUs (AMD EPYC).", "r²SCAN+rVV10 first steps from several poses in the DFT code, 4 runs (134 atoms): 192 to 374 s each on 8 vCPUs (AMD EPYC).", "r²SCAN+rVV10 relaxation, 7 runs (134 atoms): 36 to 579 s each on 8 vCPUs (AMD EPYC, Intel Xeon).", "r²SCAN+rVV10 single point, 4 runs (134 atoms): 147 to 276 s each on 8 vCPUs (AMD EPYC, Intel Xeon).", "rev-vdW-DF2 and RPBE single points, 2 runs (134 atoms): 44 to 81 s each on 8 vCPUs (AMD EPYC, Intel Xeon).", "HSE06 single point, 2 runs (134 atoms): 492 to 590 s each on 8 vCPUs (AMD EPYC, Intel Xeon).", "run in the DFT code that needed more memory, 2 runs: 794 to 1,183 s each on 8 vCPUs (Intel Xeon).", "ωB97M-V single point, 2 runs (134 atoms): 583 to 697 s each on 16 vCPUs (AMD EPYC)."]}